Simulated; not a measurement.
{"material": "amorphous Zr₇₃La₂₇ oxide", "family": "amorphous high-κ oxides", "design": {"base": "Zr", "second": "La", "second_percent": 27, "third": null, "third_percent": 0, "fourth": null, "fourth_percent": 0, "nitrogen": 0}, "nominal_atomic_percent": {"La": 9.42, "O": 65.1, "Zr": 25.48}, "method": "One cell of this glass, which learned potentials quenched from the melt and DFT then relaxed. One cell's values scatter about the glass's. Springs kept the hot anions from pairing. So fast a quench leaves more disorder than a real glass has, and the composition may really crystallise or unmix. VASP then calculated the cells in r²SCAN+rVV10 at one k-point, without spin. A cell counts as relaxed if no force is over 0.15 eV/Å. A learned potential proposes how the ions follow a strain or a field, and directions in which it slides are pinned. That can leave one cell's modulus a fifth too high. The moduli are Voigt's averages, an upper bound. Neighbours are counted within 1.32 times the cation's usual distance to its three nearest anions, and their means are over the cations. The mean bond length averages each kind of bond's median. The formation energy is from the elements' crystals and molecules, whose runs had their own cutoff and k-meshes, with no correction. The electrons' responses are plain r²SCAN's. The spectrum is of independent electrons on a finer mesh, with the empty bands raised by HSE06's shift. Tauc's line is fitted where α is 30,000 to 200,000 per cm, and no gap is given where it ends well below the cells' lowest transitions. The index is at 633 nm, from ε∞ in a finite field, with that spectrum's dispersion.", "check_against_measurements": {"summary": "Against measurements on dense films and bulk glasses of oxides and oxynitrides, this method's mean error, and its root-mean-square error in a change, were: density 1% low and 5% (45 cases); Young's modulus 18% low and 21% (29 cases); index 1% high and 3% (34 cases); dielectric constant κ 3% low and 37% (76 cases); Tauc gap 13% low and 23% (31 cases, and 1 with no value). Over amorphous materials of all sorts, they were 1% high and 2% for 50 bond lengths, and 1% high and 13% for 53 coordination numbers. No formation energy or thermal conductivity was compared.", "properties": {"density": {"bar": "met", "least_change_taken_as_resolved": "12%"}, "Young's modulus": {"bar": "missed, with an error in a change of 21% (23% among films), against a bar of 11% and 64% for predicting no change", "least_change_taken_as_resolved": "26%"}, "refractive index": {"bar": "missed, with an error in a change of 4.1% among films, against a bar of 3.5% and 19% for predicting no change", "least_change_taken_as_resolved": "7%"}, "dielectric constant κ": {"bar": "missed, with an error in a change of 37% (45% among films), against a bar of 15% and 90% for predicting no change", "least_change_taken_as_resolved": "57%"}, "Tauc gap": {"bar": "missed, with an error in a change of 23%, against a bar of 9% and 39% for predicting no change", "least_change_taken_as_resolved": "26%"}, "mean bond length": {"bar": "missed, with an error in a change of 2.7% among films, against a bar of 2% and 22% for predicting no change", "least_change_taken_as_resolved": "4%"}, "mean coordination number": {"bar": "missed, with an error in a change of 13% (15% among films), against a bar of 10% and 69% for predicting no change", "least_change_taken_as_resolved": "17%"}}}, "known_limit": "In the comparison with measurements, five of nine films with much La or Zr had a calculated κ of 1.6 to 1.8 times the measured one, though two of LaLuO₃ had a third too little. So a rise in κ that comes from adding either may not be real.", "atoms_in_the_cell": {"La": 10, "O": 67, "Zr": 26}, "density_g_per_cm3": 5.688, "youngs_modulus_gpa": 121.172, "mean_coordination": 6.472, "mean_bond_length_angstrom": 2.242, "formation_energy_ev_per_atom": -3.707, "static_dielectric_constant": 25.719, "refractive_index": 2.141, "tauc_gap_ev": 5.108, "bulk_modulus_gpa": 112.608, "shear_modulus_gpa": 45.876, "electronic_dielectric_constant": 4.432, "hse06_gap_between_levels_at_gamma_ev": 4.913, "failures": [], "structure_from_the_learned_potential": {"cubic_cell_side_angstrom": 11.246, "positions_angstrom": {"La": [[8.203, 1.421, 7.042], [7.682, 6.681, 10.364], [5.751, 4.305, 7.833], [0.154, 0.546, 3.386], [2.322, 9.337, 5.82], [10.792, 5.426, 1.668], [4.578, 7.677, 1.215], [9.967, 10.776, 11.117], [4.592, 3.923, 1.622], [9.954, 4.093, 9.058]], "O": [[6.781, 4.157, 2.795], [7.782, 2.782, 8.965], [8.345, 5.594, 4.66], [1.171, 6.616, 8.778], [10.923, 9.858, 1.785], [4.074, 6.058, 7.045], [5.537, 9.738, 7.36], [5.551, 4.606, 5.41], [2.942, 4.49, 8.987], [1.376, 3.618, 2.241], [2.937, 7.672, 2.822], [9.138, 4.271, 0.208], [2.058, 10.247, 3.586], [6.358, 8.52, 9.522], [7.281, 8.293, 3.825], [3.562, 5.657, 0.672], [3.739, 10.915, 9.53], [9.963, 6.333, 9.752], [0.281, 0.015, 6.089], [5.697, 6.066, 9.179], [1.631, 0.969, 10.486], [9.523, 8.018, 5.079], [4.769, 2.095, 3.329], [10.11, 2.839, 6.913], [2.255, 1.727, 4.677], [0.069, 7.778, 3.284], [5.446, 0.487, 0.521], [4.133, 10.978, 5.613], [7.723, 10.175, 6.16], [3.353, 2.573, 11.231], [8.076, 2.907, 5.268], [2.766, 1.282, 7.493], [1.111, 7.145, 0.585], [2.035, 6.738, 5.608], [5.329, 6.532, 3.269], [9.712, 10.463, 4.247], [10.336, 5.649, 6.465], [8.227, 9.953, 1.662], [2.418, 1.005, 1.929], [0.757, 2.659, 8.57], [0.195, 8.477, 6.772], [5.855, 1.779, 6.342], [3.516, 7.584, 10.104], [6.739, 0.261, 8.749], [8.036, 1.169, 0.345], [11.187, 2.54, 4.689], [2.827, 9.663, 0.594], [3.359, 4.733, 3.783], [9.0, 8.929, 9.987], [7.984, 5.287, 7.834], [4.859, 2.189, 8.941], [9.4, 10.8, 7.997], [1.738, 3.914, 6.318], [6.44, 7.507, 6.606], [4.335, 8.271, 5.202], [7.486, 1.592, 3.0], [6.528, 6.448, 1.037], [3.117, 8.754, 7.88], [0.827, 4.259, 10.943], [0.504, 9.38, 9.765], [5.475, 10.507, 3.336], [10.737, 1.511, 1.207], [0.176, 5.145, 4.111], [9.491, 3.817, 2.891], [6.427, 3.303, 0.284], [9.002, 6.996, 2.048], [8.974, 8.186, 7.576]], "Zr": [[2.133, 5.887, 10.592], [0.795, 1.941, 6.63], [4.969, 7.727, 8.215], [3.433, 0.401, 0.261], [6.563, 1.785, 10.232], [8.242, 6.629, 6.405], [0.022, 6.901, 5.162], [1.737, 3.716, 4.193], [10.602, 7.965, 8.866], [4.751, 0.457, 7.552], [7.29, 6.255, 2.962], [1.149, 2.429, 0.677], [2.678, 2.42, 9.199], [2.163, 5.557, 7.38], [6.247, 2.949, 4.493], [6.846, 0.074, 1.991], [7.557, 9.651, 8.319], [4.18, 6.237, 4.836], [9.911, 9.833, 6.203], [3.609, 0.505, 3.787], [9.346, 8.814, 3.024], [9.756, 3.987, 5.034], [1.478, 8.662, 2.049], [8.208, 3.058, 1.526], [6.02, 9.342, 5.157], [2.499, 9.285, 9.708]]}}, "structure_relaxed_by_dft": {"cubic_cell_side_angstrom": 11.216, "positions_angstrom": {"La": [[8.185, 1.422, 7.032], [7.672, 6.665, 10.347], [5.729, 4.302, 7.817], [0.142, 0.535, 3.369], [2.295, 9.33, 5.823], [10.756, 5.434, 1.645], [4.585, 7.667, 1.211], [9.933, 10.723, 11.076], [4.606, 3.927, 1.609], [9.927, 4.096, 9.006]], "O": [[6.769, 4.135, 2.795], [7.782, 2.77, 8.939], [8.332, 5.571, 4.661], [1.176, 6.613, 8.747], [10.897, 9.828, 1.787], [4.063, 6.064, 7.032], [5.508, 9.71, 7.36], [5.574, 4.627, 5.404], [2.947, 4.481, 8.957], [1.385, 3.614, 2.216], [2.923, 7.613, 2.848], [9.13, 4.25, 0.191], [2.039, 10.191, 3.586], [6.311, 8.527, 9.552], [7.262, 8.279, 3.819], [3.548, 5.653, 0.679], [3.72, 10.914, 9.522], [9.95, 6.328, 9.738], [0.286, 11.202, 6.056], [5.692, 6.058, 9.169], [1.594, 0.957, 10.478], [9.489, 7.987, 5.074], [4.75, 2.086, 3.313], [10.092, 2.82, 6.869], [2.254, 1.695, 4.693], [0.056, 7.731, 3.26], [5.417, 0.495, 0.504], [4.174, 10.942, 5.58], [7.695, 10.175, 6.158], [3.331, 2.564, 11.195], [8.074, 2.853, 5.208], [2.755, 1.253, 7.462], [1.121, 7.143, 0.572], [2.031, 6.737, 5.6], [5.325, 6.529, 3.262], [9.659, 10.433, 4.232], [10.32, 5.626, 6.465], [8.199, 9.886, 1.624], [2.37, 0.993, 1.94], [0.762, 2.658, 8.54], [0.192, 8.453, 6.752], [5.835, 1.803, 6.325], [3.522, 7.575, 10.074], [6.71, 0.26, 8.719], [8.021, 1.117, 0.306], [11.168, 2.515, 4.656], [2.833, 9.63, 0.618], [3.385, 4.689, 3.779], [8.959, 8.904, 9.954], [7.976, 5.28, 7.834], [4.845, 2.201, 8.904], [9.383, 10.776, 7.995], [1.746, 3.888, 6.291], [6.436, 7.519, 6.631], [4.331, 8.256, 5.2], [7.459, 1.567, 2.96], [6.493, 6.394, 1.034], [3.093, 8.767, 7.876], [0.817, 4.268, 10.896], [0.484, 9.38, 9.757], [5.432, 10.452, 3.276], [10.633, 1.563, 1.208], [0.191, 5.118, 4.107], [9.458, 3.835, 2.88], [6.44, 3.282, 0.288], [8.961, 6.971, 2.023], [8.952, 8.17, 7.558]], "Zr": [[2.138, 5.877, 10.555], [0.819, 1.908, 6.594], [4.938, 7.722, 8.222], [3.41, 0.411, 0.275], [6.551, 1.773, 10.193], [8.211, 6.617, 6.391], [0.019, 6.88, 5.144], [1.747, 3.687, 4.165], [10.587, 7.949, 8.84], [4.741, 0.463, 7.531], [7.271, 6.215, 2.956], [1.102, 2.441, 0.658], [2.671, 2.411, 9.172], [2.153, 5.538, 7.351], [6.23, 2.942, 4.49], [6.819, 0.044, 1.95], [7.524, 9.616, 8.314], [4.155, 6.234, 4.816], [9.873, 9.813, 6.19], [3.602, 0.49, 3.758], [9.306, 8.781, 3.01], [9.74, 3.964, 5.02], [1.483, 8.639, 2.061], [8.225, 3.019, 1.505], [5.986, 9.347, 5.151], [2.481, 9.278, 9.707]]}}, "run_times": ["melt and quench on the learned potential PET-MAD-S 1.6 (with VASP's single points, to correct its pressure), 6 runs (98 to 103 atoms): 4,768 to 8,440 s each on 4 vCPUs (AMD EPYC, Intel Xeon).", "r²SCAN+rVV10 relaxation in VASP, 6 runs (98 to 103 atoms): 435 to 1,956 s each on 16 vCPUs (AMD EPYC, Intel Xeon).", "r²SCAN response to a field in VASP, 4 runs (98 to 103 atoms): 1,866 to 3,493 s each on 16 vCPUs (AMD EPYC, Intel Xeon).", "r²SCAN+rVV10 force constants in VASP, 4 runs (98 to 103 atoms): 763 to 2,408 s each on 16 vCPUs (AMD EPYC, Intel Xeon).", "r²SCAN+rVV10 elastic constants in VASP, 6 runs (98 to 103 atoms): 1,542 to 2,430 s each on 16 vCPUs (AMD EPYC).", "HSE06 levels in VASP, 4 runs (98 to 103 atoms): 338 to 695 s each on 16 vCPUs (AMD EPYC).", "r²SCAN optical spectrum in VASP, 4 runs (98 to 103 atoms): 948 to 1,513 s each on 16 vCPUs (AMD EPYC, Intel Xeon)."]}